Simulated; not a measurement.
{"formula": "Ce3AlN", "space_group": "Pm-3m", "property": "magnetic ground state among collinear orders", "method": {"name": "r²SCAN", "program": "dft", "known_error": "On compounds of Ce, Yb and the actinides in our tests, it told rightly whether a magnet has a net moment or is an antiferromagnet in 29 of 41, and gave moments to 30 of 43 that have no magnetic order."}, "notes": ["The moments are spins alone, and a site's is that within a sphere whose radius is about 0.4 of its atom's shortest bond.", "The polarisation is averaged over about 0.1 eV.", "r²SCAN leaves the 4f electron of trivalent Ce at the Fermi level, which can make an insulator a metal. A partly filled 4f shell has several states in r²SCAN, and a calculation can end in one that is up to 0.1 eV per atom above the lowest.", "r²SCAN can give a metal moments that are too large, or that the real one lacks, and can choose the wrong order.", "The moment on Ce is the spin alone, without the orbital moment, which opposes the spin and is usually larger."], "caution": "Some of these results are doubtful; see the notes after them.", "structure": {"cell": {"a": 4.912}, "sites": [["Ce", "3c", 0, 0.5, 0.5], ["Al", "1a", 0, 0, 0], ["N", "1b", 0.5, 0.5, 0.5]], "relaxed_in": "r²SCAN", "starting_structure": "a calculated one from the Materials Project"}, "values": {"magnetic_order": "ferromagnetic", "kind_of_order_is_decided_in_this_method": false, "net_moment_μB_per_formula_unit": 2.69, "magnetisation_T": 0.26, "site_moments_μB": {"Ce": 0.77, "Al": -0.11, "N": -0.08}, "spin_polarisation_at_fermi_level_percent": 58, "list_of_orders": [{"order": "parallel spins", "energy_meV_per_magnetic_atom": 0}, {"order": "spins opposed in half of the Ce–Ce pairs at 3.47 Å and all of the bridged Ce–Ce pairs at 4.91 Å", "energy_meV_per_magnetic_atom": 3.2}, {"order": "spins opposed in half of the Ce–Ce pairs at 3.47 Å and 2/3 of the bridged Ce–Ce pairs at 4.91 Å", "energy_meV_per_magnetic_atom": 13.5}]}, "ground_state": {"method": "r²SCAN", "program": "dft", "energy_above_hull_meV_per_atom": 0}, "notes_on_the_results": {"notes": ["By their coarse meshes of k-points, the list's energies can be several meV off.", "The magnetic order is undecided, since the lowest states are too close to rank with confidence. One of them has opposed spins and no net moment, and the values are for another. The pairs that N bridges at over 140° are Ce–N–Ce at 4.91 Å (180°).", "No state is clearly lower than this one, of those found from seven collinear starts. The list's distances and energies, per Ce, are from rougher runs with fewer k-points, on the structure relaxed from parallel spins. With the two compared states relaxed and with the full k-points, the best other state lies 0.3 meV per Ce lower. That is so slight that parallel spins are shown by convention. The list leaves out further states, from +14.7 up."]}}